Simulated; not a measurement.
{"material": "amorphous Ta₆₂Cu₃₈", "nominal_atomic_percent": {"Cu": 38.0, "Ta": 62.0}, "how_its_cells_were_made": "The learned potential PET-MAD-S 1.6 cooled 6 melts of about 100 atoms (starting temperature 2400 to 2600 K) at 19 to 21 K/ps, with its pressure corrected to DFT's, to 45% of their starting temperature, and then to 300 K in a few ps. VASP, in r²SCAN at one k-point, without spin, then relaxed each glass's atoms and volume at 0 K. So fast a quench leaves more disorder than a real glass has, and the composition may really crystallise or unmix.", "cell": "Number 1 of 6. One cell's values scatter about the glass's.", "atoms_in_the_cell": {"Cu": 38, "Ta": 62}, "structure": {"method": "A learned potential's quench, relaxed in r²SCAN by VASP.", "cubic_cell_side_angstrom": 11.681, "positions_angstrom": {"Cu": [[3.02, 8.75, 0.39], [11.47, 0.13, 9.78], [3.35, 6.02, 1.23], [6.13, 0.72, 5.69], [6.28, 8.58, 0.53], [1.6, 0.82, 8.41], [4.33, 2.72, 3.59], [6.48, 2.28, 1.31], [8.21, 9.28, 4.33], [8.38, 8.8, 1.53], [2.22, 1.81, 4.49], [0.85, 8.15, 4.93], [7.62, 2.79, 9.17], [1.13, 11.21, 3.33], [2.32, 11.62, 10.77], [6.91, 7.54, 2.82], [2.58, 3.15, 8.25], [5.06, 7.72, 4.53], [4.66, 10.07, 1.64], [10.19, 7.85, 6.4], [0.98, 6.78, 7.25], [0.97, 4.37, 6.86], [2.41, 10.89, 1.37], [1.6, 4.34, 0.7], [4.63, 7.75, 2.08], [2.77, 6.93, 3.47], [1.55, 5.81, 5.06], [1.04, 2.03, 6.44], [5.76, 3.23, 10.83], [6.52, 1.45, 3.43], [0.52, 3.63, 4.39], [2.45, 4.39, 3.13], [7.04, 4.08, 2.72], [6.05, 9.87, 3.66], [6.81, 8.32, 5.96], [11.27, 2.49, 8.58], [10.53, 3.2, 6.35], [10.58, 5.6, 7.41]], "Ta": [[3.44, 4.05, 5.69], [4.07, 1.51, 9.69], [9.03, 3.24, 4.16], [6.09, 5.69, 0.8], [0.39, 6.07, 2.45], [5.37, 8.53, 8.23], [8.19, 10.31, 6.96], [10.11, 10.51, 2.51], [9.05, 5.83, 2.06], [8.32, 6.88, 10.92], [8.29, 1.74, 6.64], [11.04, 7.18, 9.47], [1.89, 11.0, 5.75], [8.13, 4.47, 6.94], [4.41, 0.88, 0.71], [4.19, 3.61, 1.21], [0.79, 4.86, 9.44], [4.85, 10.26, 5.93], [9.43, 4.68, 9.37], [1.38, 2.36, 10.77], [11.05, 3.28, 1.93], [10.1, 7.87, 3.51], [10.75, 5.21, 11.63], [6.43, 5.43, 9.39], [0.54, 9.36, 7.58], [11.12, 1.28, 4.11], [10.77, 10.13, 5.12], [3.19, 9.37, 3.73], [0.05, 0.42, 0.9], [7.37, 9.67, 10.03], [9.91, 9.51, 9.08], [10.81, 0.28, 7.02], [10.55, 8.05, 0.55], [4.74, 10.32, 10.63], [0.78, 9.59, 10.74], [3.79, 1.29, 6.68], [8.19, 7.17, 7.99], [8.96, 1.43, 1.81], [9.42, 10.94, 11.54], [7.0, 11.11, 1.53], [1.99, 1.93, 1.98], [3.2, 10.55, 8.28], [6.25, 3.42, 5.21], [2.43, 7.98, 9.22], [5.67, 5.96, 6.56], [8.5, 0.17, 4.42], [3.58, 4.61, 10.45], [8.92, 0.46, 9.0], [7.73, 6.01, 4.68], [4.72, 7.25, 10.68], [0.89, 8.8, 2.16], [1.36, 6.85, 11.54], [8.14, 3.93, 0.14], [10.51, 5.55, 4.87], [5.99, 11.66, 8.3], [3.12, 8.09, 6.39], [10.17, 2.26, 10.99], [3.45, 5.72, 8.08], [4.05, 0.21, 3.56], [6.97, 0.85, 10.88], [5.38, 3.28, 7.85], [4.94, 5.4, 3.56]]}}, "density": {"method": "The volume that VASP's r²SCAN gave after the learned potential's quench.", "known_error": "Against 31 measured amorphous metals it was 3% high on average, and its root-mean-square error in a change was 9%.", "g_per_cm3": 14.2}, "resistivity": {"method": "Calculated by the Kubo–Greenwood formula, in r²SCAN without spin, by our plane-wave PAW DFT code, at 500 eV on a shifted 3×3×3 mesh. The formula's delta function is broadened to a half-width of 0.1 eV at 1/e of its height. The conductivity is averaged over the axes. The structure is VASP's relaxed one, with no thermal motion, so the temperature enters only by the Fermi function. Spin–orbit coupling, localisation beyond the cell, and a real sample's impurities, voids and surfaces are left out.", "known_error": "It narrowly missed our bar on 93 measured amorphous metals with under 40% of Mn, Fe and Co. It was about 10% low on average, and the root-mean-square error of the logarithm was 26% (32% among films), against 53% for one constant. By a split made afterwards, the 71 that are based on transition metals give 21% against 28%, with 83% of clearly different pairs in the right order, where our bar is 85%. All ten that measure over 300 µΩ cm came out at 0.4 to 0.7 of that. Only one of the 93 held nitrogen, and none was a boride or phosphide of an early transition metal.", "at_300_k_microohm_cm": 150.0, "at_other_broadenings_microohm_cm": {"0.05 eV": 156.0, "0.2 eV": 146.0, "0.4 eV": 147.0}, "notes_on_the_results": {"cautions": ["Among the checked alloys that were calculated at 100 to 200 µΩ cm, one constant did as well as this method (22%), so a small difference from another such alloy may not be real."]}}, "density_of_states": {"method": "Our sums over the same levels, in r²SCAN without spin, by our plane-wave PAW DFT code, each broadened by exp(−x²/s²) with s = 0.15 eV, and counting both spins.", "known_error": "It wasn't checked against measurements. A measured Sommerfeld coefficient is larger than the bare one, by the electrons' coupling to vibrations and spins.", "at_the_fermi_level_per_ev_and_atom": 0.72}, "run_times": ["r²SCAN ground state and Kubo–Greenwood sums in our DFT code (100 atoms): 394 s on 16 vCPUs (AMD EPYC)."]}